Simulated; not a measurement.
{"formula": "Ag3P2S8", "space_group": "P-3m1", "property": "band gap", "method": {"name": "HSE06, without phonons or spin–orbit coupling", "program": "dft", "known_error": "We have no test on such magnets, and in our tests on 44 magnetic insulators of 3d metals HSE06 missed the measured gap by 0.7 eV on average."}, "notes": ["The least direct gap is taken within one spin.", "The remaining notes are on the crystal's structure and ground state.", "r²SCAN+rVV10 can give a metal moments that are too large, or that the real one lacks, and can choose the wrong order."], "caution": "The crystal's structure or ground state is in some doubt; see the notes after the results.", "values": {"band_gap_eV": 0.48, "gap_type": "between opposite spins", "valence_top_at": "Γ", "conduction_bottom_at": "M", "least_direct_gap_eV": 1.27, "least_direct_gap_at": "L", "sizes_of_the_largest_moments_within_atomic_spheres_μB": {"Ag": 0.27, "S": 0.2}}, "structure": {"cell": {"a": 7.791, "c": 6.083}, "sites": [["Ag", "3e", 0.5, 0, 0], ["P", "2d", "1/3", "2/3", 0.3738], ["S", "2d", "1/3", "2/3", 0.6972], ["S", "6i", 0.1923, 0.8077, 0.2376]], "relaxed_in": "r²SCAN+rVV10", "starting_structure": "a calculated one from the Open Quantum Materials Database"}, "ground_state": {"method": "r²SCAN+rVV10", "program": "dft", "energy_above_hull_meV_per_atom": 95, "band_gap_eV": 0.0, "magnetic_order": "ferromagnetic", "kind_of_order_is_decided_in_this_method": false}, "notes_on_the_results": {"notes": ["The valence top is in the majority spin, and the conduction bottom in the other.", "The remaining notes are on the crystal's structure and ground state.", "The crystal's relaxation moved far from the starting structure.", "The crystal's strongest bonds, judged by their lengths, formed layers before its relaxation, and now form a three-dimensional network.", "The magnetic order is undecided, since the lowest states are too close to rank with confidence.", "The ground state's bands, in r²SCAN+rVV10, touch or overlap only slightly, and that functional can close a real gap."]}, "run_times": {"this_property": ["HSE06 single point with band energies, 2 runs (13 atoms, 60 k-points, spin-polarised): 62 s (bands at 4 k-points) and 80 s (bands at 6 k-points) on 16 vCPUs (AMD EPYC).", "PBEsol+U single point (13 atoms, 9 k-points, spin-polarised): 8 s on 4 vCPUs (AMD EPYC).", "HSE06 single point (13 atoms, 60 k-points, spin-polarised): 28 s on 16 vCPUs (AMD EPYC).", "Together these used 46 vCPU-minutes."]}}